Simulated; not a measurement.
{"material": "amorphous In₀.₇Er₀.₃O₁.₅ on GaN", "family": "amorphous insulators on GaN and silicon carbide", "design": {"channel": "GaN", "host": "In", "guest": "Er", "share": 0.3, "nitrogen": 0}, "what": "one periodic stack of amorphous In₀.₇Er₀.₃O₁.₅ and GaN(0001), with two interfaces", "formula": "Er14Ga120In32H18N120O78", "method": "Quenched from the melt with the learned potential PET-MAD, and partly relaxed in r²SCAN (our DFT code) with the channel's inner planes held. The barriers use this stack's line-up, HSE06 edges for the channel, and dielectric-dependent PBE0 edges for the vibrating glass. The channel is two mirrored halves, whose backs are capped with hydrogen and face each other across a gap.", "check_against_measurements": {"summary": "Barriers for holes were compared with 18 photoemission values from three groups, mostly of simple oxides on GaN. A change of insulator within one group's values was 0.63 eV off, against 1.03 eV for predicting no change, but among the metal oxides alone it was hardly better than predicting no change. Barriers for electrons failed the same check (1.6 eV off, no better than no change), and oxynitrides, the interface's own dipole and the other properties are unchecked.", "properties": {"barrier for holes": {"bar": "missed, with an error in a change of 0.63 eV, where 0.5 was allowed and predicting no change gives 1.03", "least_change_taken_as_resolved": "0.65 eV"}}, "failed": {"barrier for electrons": "an error in a change of 1.63 eV, against a bar of 0.50 and 1.60 for predicting no change"}}, "known_limit": "Against 12 measured cases on GaN and SiC, ten of this method's conduction edges were within about 0.8 eV, as often high as low. MgO's was about 3 eV too low, and that of an oxide of Al and Ti 1.5 eV too high. So a change in the barrier for electrons between insulators was no better than predicting none. Where our DFT code holds a lanthanide's 4f shell in the core, it uses pslibrary's PAW files with an added f projector. That projector was set by agreement with VASP, so a repeat in VASP isn't wholly independent.", "caveats": ["The learned potential treated Er as Y. DFT has Er with its 4f shell in the core, so the edges leave out any 4f levels.", "By our own rule, a cell is partly crystallised if its cations' strongest Bragg peak is over half a perfect crystal's. Glassy ones have 0.15 to 0.4 of it, and some lie between.", "The hybrid's gaps of these glasses can miss those of real films by about 2 eV either way. Silica's is 9.9 eV against a measured 8.9 (Afanas'ev and Stesmans, 2000), and MgO's barriers on GaN are 2.3 eV for holes and 0.1 for electrons, against a measured 1.2 and 2.8 (Supardan and colleagues, 2019)."], "quench_ps": 13.8, "partly_crystallised": false, "strongest_bragg_peak_of_the_cations": 0.386, "barriers_ev": {"electrons": -0.591, "holes": 0.785}, "r2scan_gap_at_one_k_point_ev": 1.772, "largest_force_left_ev_angstrom": 0.368, "structure_from_learned_potential": {"lattice_angstrom": [[9.567, 5.524, 0.0], [-9.567, 5.524, 0.0], [0.0, 0.0, 47.582]], "sites_fractional": [["Ga", 1.0, 0.4965, 0.5901], ["Ga", 0.1704, 0.8322, 0.5905], ["Ga", 0.0044, 0.9947, 0.5892], ["Ga", 0.1713, 0.3389, 0.5888], ["Ga", 0.3369, 0.6686, 0.5814], ["Ga", 0.3359, 0.1728, 0.5918], ["Ga", 0.5022, 0.504, 0.5905], ["Ga", 0.677, 0.8315, 0.5905], ["Ga", 0.5086, 0.0013, 0.591], ["Ga", 0.6694, 0.3324, 0.5903], ["Ga", 0.8332, 0.6594, 0.5909], ["Ga", 0.8411, 0.1664, 0.59], ["N", 0.1674, 0.6647, 0.5758], ["N", 0.3388, 0.0026, 0.5779], ["N", 0.1693, 0.1686, 0.5765], ["N", 0.3374, 0.5023, 0.5747], ["N", 0.5075, 0.8343, 0.5767], ["N", 0.5026, 0.3361, 0.577], ["N", 0.6701, 0.6649, 0.576], ["N", 0.839, 0.9999, 0.5759], ["N", 0.6725, 0.1661, 0.5767], ["N", 0.8357, 0.497, 0.5759], ["N", 0.0022, 0.8265, 0.5764], ["N", 0.003, 0.3339, 0.5756], ["Ga", 0.1642, 0.6662, 0.5344], ["Ga", 0.3342, 0.0011, 0.5363], ["Ga", 0.1672, 0.1665, 0.5355], ["Ga", 0.334, 0.4982, 0.5338], ["Ga", 0.5037, 0.8361, 0.5346], ["Ga", 0.5003, 0.3334, 0.5359], ["Ga", 0.6673, 0.6663, 0.5355], ["Ga", 0.8344, 0.0005, 0.5353], ["Ga", 0.6679, 0.1673, 0.5357], ["Ga", 0.8331, 0.4997, 0.5354], ["Ga", 0.9996, 0.8318, 0.5355], ["Ga", 0.9999, 0.3332, 0.5351], ["N", 0.0, 0.5, 0.5216], ["N", 0.1667, 0.8333, 0.5216], ["N", 0.0, 0.0, 0.5216], ["N", 0.1667, 0.3333, 0.5216], ["N", 0.3333, 0.6667, 0.5216], ["N", 0.3333, 0.1667, 0.5216], ["N", 0.5, 0.5, 0.5216], ["N", 0.6667, 0.8333, 0.5216], ["N", 0.5, 0.0, 0.5216], ["N", 0.6667, 0.3333, 0.5216], ["N", 0.8333, 0.6667, 0.5216], ["N", 0.8333, 0.1667, 0.5216], ["Ga", 0.0, 0.5, 0.4805], ["Ga", 0.1667, 0.8333, 0.4805], ["Ga", 0.0, 0.0, 0.4805], ["Ga", 0.1667, 0.3333, 0.4805], ["Ga", 0.3333, 0.6667, 0.4805], ["Ga", 0.3333, 0.1667, 0.4805], ["Ga", 0.5, 0.5, 0.4805], ["Ga", 0.6667, 0.8333, 0.4805], ["Ga", 0.5, 0.0, 0.4805], ["Ga", 0.6667, 0.3333, 0.4805], ["Ga", 0.8333, 0.6667, 0.4805], ["Ga", 0.8333, 0.1667, 0.4805], ["N", 0.1667, 0.6667, 0.4671], ["N", 0.3333, 1.0, 0.4671], ["N", 0.1667, 0.1667, 0.4671], ["N", 0.3333, 0.5, 0.4671], ["N", 0.5, 0.8333, 0.4671], ["N", 0.5, 0.3333, 0.4671], ["N", 0.6667, 0.6667, 0.4671], ["N", 0.8333, 1.0, 0.4671], ["N", 0.6667, 0.1667, 0.4671], ["N", 0.8333, 0.5, 0.4671], ["N", 0.0, 0.8333, 0.4671], ["N", 1.0, 0.3333, 0.4671], ["Ga", 0.1667, 0.6667, 0.4259], ["Ga", 0.3333, 1.0, 0.4259], ["Ga", 0.1667, 0.1667, 0.4259], ["Ga", 0.3333, 0.5, 0.4259], ["Ga", 0.5, 0.8333, 0.4259], ["Ga", 0.5, 0.3333, 0.4259], ["Ga", 0.6667, 0.6667, 0.4259], ["Ga", 0.8333, 1.0, 0.4259], ["Ga", 0.6667, 0.1667, 0.4259], ["Ga", 0.8333, 0.5, 0.4259], ["Ga", 0.0, 0.8333, 0.4259], ["Ga", 1.0, 0.3333, 0.4259], ["N", 0.0, 0.5, 0.4125], ["N", 0.1667, 0.8333, 0.4125], ["N", 0.0, 0.0, 0.4125], ["N", 0.1667, 0.3333, 0.4125], ["N", 0.3333, 0.6667, 0.4125], ["N", 0.3333, 0.1667, 0.4125], ["N", 0.5, 0.5, 0.4125], ["N", 0.6667, 0.8333, 0.4125], ["N", 0.5, 0.0, 0.4125], ["N", 0.6667, 0.3333, 0.4125], ["N", 0.8333, 0.6667, 0.4125], ["N", 0.8333, 0.1667, 0.4125], ["Ga", 0.0, 0.5, 0.3713], ["Ga", 0.1667, 0.8333, 0.3713], ["Ga", 0.0, 0.0, 0.3713], ["Ga", 0.1667, 0.3333, 0.3713], ["Ga", 0.3333, 0.6667, 0.3713], ["Ga", 0.3333, 0.1667, 0.3713], ["Ga", 0.5, 0.5, 0.3713], ["Ga", 0.6667, 0.8333, 0.3713], ["Ga", 0.5, 0.0, 0.3713], ["Ga", 0.6667, 0.3333, 0.3713], ["Ga", 0.8333, 0.6667, 0.3713], ["Ga", 0.8333, 0.1667, 0.3713], ["N", 0.1667, 0.6667, 0.3579], ["N", 0.3333, 1.0, 0.3579], ["N", 0.1667, 0.1667, 0.3579], ["N", 0.3333, 0.5, 0.3579], ["N", 0.5, 0.8333, 0.3579], ["N", 0.5, 0.3333, 0.3579], ["N", 0.6667, 0.6667, 0.3579], ["N", 0.8333, 1.0, 0.3579], ["N", 0.6667, 0.1667, 0.3579], ["N", 0.8333, 0.5, 0.3579], ["N", 0.0, 0.8333, 0.3579], ["N", 1.0, 0.3333, 0.3579], ["H", 0.3333, 1.0, 0.3364], ["H", 0.1667, 0.1667, 0.3364], ["H", 0.3333, 0.5, 0.3364], ["H", 0.5, 0.8333, 0.3364], ["H", 0.6667, 0.6667, 0.3364], ["H", 0.6667, 0.1667, 0.3364], ["H", 0.8333, 0.5, 0.3364], ["H", 0.0, 0.8333, 0.3364], ["H", 1.0, 0.3333, 0.3364], ["Ga", 0.0053, 0.5045, 0.9989], ["Ga", 0.1662, 0.8378, 0.0], ["Ga", 0.0019, 0.0063, 0.0011], ["Ga", 0.169, 0.3332, 0.9984], ["Ga", 0.3354, 0.6694, 0.9989], ["Ga", 0.3343, 0.1694, 0.001], ["Ga", 0.5031, 0.5057, 0.9999], ["Ga", 0.6664, 0.8386, 0.999], ["Ga", 0.4964, 0.9987, 0.0014], ["Ga", 0.6597, 0.3344, 0.9982], ["Ga", 0.8331, 0.6689, 0.9987], ["Ga", 0.8331, 0.1708, 0.0081], ["N", 0.1686, 0.6705, 0.0128], ["N", 0.3325, 0.0017, 0.0145], ["N", 0.1674, 0.1702, 0.0141], ["N", 0.3322, 0.5007, 0.0129], ["N", 0.4998, 0.8339, 0.0139], ["N", 0.5005, 0.3382, 0.0141], ["N", 0.6704, 0.6739, 0.013], ["N", 0.832, 0.0028, 0.0142], ["N", 0.6651, 0.1703, 0.0134], ["N", 0.8338, 0.5004, 0.0118], ["N", 0.9973, 0.8356, 0.0133], ["N", 0.003, 0.3368, 0.0134], ["Ga", 0.1676, 0.6676, 0.054], ["Ga", 0.3326, 0.0, 0.0549], ["Ga", 0.1672, 0.1676, 0.0546], ["Ga", 0.3335, 0.5002, 0.0539], ["Ga", 0.4998, 0.8326, 0.0545], ["Ga", 0.5002, 0.3343, 0.0545], ["Ga", 0.6675, 0.6675, 0.054], ["Ga", 0.8328, 0.9979, 0.0555], ["Ga", 0.6644, 0.1674, 0.0553], ["Ga", 0.8333, 0.5001, 0.0534], ["Ga", 0.9995, 0.8329, 0.0542], ["Ga", 0.0032, 0.3362, 0.0551], ["N", 0.0, 0.5, 0.068], ["N", 0.1667, 0.8333, 0.068], ["N", 0.0, 0.0, 0.068], ["N", 0.1667, 0.3333, 0.068], ["N", 0.3333, 0.6667, 0.068], ["N", 0.3333, 0.1667, 0.068], ["N", 0.5, 0.5, 0.068], ["N", 0.6667, 0.8333, 0.068], ["N", 0.5, 0.0, 0.068], ["N", 0.6667, 0.3333, 0.068], ["N", 0.8333, 0.6667, 0.068], ["N", 0.8333, 0.1667, 0.068], ["Ga", 0.0, 0.5, 0.1092], ["Ga", 0.1667, 0.8333, 0.1092], ["Ga", 0.0, 0.0, 0.1092], ["Ga", 0.1667, 0.3333, 0.1092], ["Ga", 0.3333, 0.6667, 0.1092], ["Ga", 0.3333, 0.1667, 0.1092], ["Ga", 0.5, 0.5, 0.1092], ["Ga", 0.6667, 0.8333, 0.1092], ["Ga", 0.5, 0.0, 0.1092], ["Ga", 0.6667, 0.3333, 0.1092], ["Ga", 0.8333, 0.6667, 0.1092], ["Ga", 0.8333, 0.1667, 0.1092], ["N", 0.1667, 0.6667, 0.1226], ["N", 0.3333, 1.0, 0.1226], ["N", 0.1667, 0.1667, 0.1226], ["N", 0.3333, 0.5, 0.1226], ["N", 0.5, 0.8333, 0.1226], ["N", 0.5, 0.3333, 0.1226], ["N", 0.6667, 0.6667, 0.1226], ["N", 0.8333, 1.0, 0.1226], ["N", 0.6667, 0.1667, 0.1226], ["N", 0.8333, 0.5, 0.1226], ["N", 0.0, 0.8333, 0.1226], ["N", 1.0, 0.3333, 0.1226], ["Ga", 0.1667, 0.6667, 0.1638], ["Ga", 0.3333, 1.0, 0.1638], ["Ga", 0.1667, 0.1667, 0.1638], ["Ga", 0.3333, 0.5, 0.1638], ["Ga", 0.5, 0.8333, 0.1638], ["Ga", 0.5, 0.3333, 0.1638], ["Ga", 0.6667, 0.6667, 0.1638], ["Ga", 0.8333, 1.0, 0.1638], ["Ga", 0.6667, 0.1667, 0.1638], ["Ga", 0.8333, 0.5, 0.1638], ["Ga", 0.0, 0.8333, 0.1638], ["Ga", 1.0, 0.3333, 0.1638], ["N", 0.0, 0.5, 0.1772], ["N", 0.1667, 0.8333, 0.1772], ["N", 0.0, 0.0, 0.1772], ["N", 0.1667, 0.3333, 0.1772], ["N", 0.3333, 0.6667, 0.1772], ["N", 0.3333, 0.1667, 0.1772], ["N", 0.5, 0.5, 0.1772], ["N", 0.6667, 0.8333, 0.1772], ["N", 0.5, 0.0, 0.1772], ["N", 0.6667, 0.3333, 0.1772], ["N", 0.8333, 0.6667, 0.1772], ["N", 0.8333, 0.1667, 0.1772], ["Ga", 0.0, 0.5, 0.2183], ["Ga", 0.1667, 0.8333, 0.2183], ["Ga", 0.0, 0.0, 0.2183], ["Ga", 0.1667, 0.3333, 0.2183], ["Ga", 0.3333, 0.6667, 0.2183], ["Ga", 0.3333, 0.1667, 0.2183], ["Ga", 0.5, 0.5, 0.2183], ["Ga", 0.6667, 0.8333, 0.2183], ["Ga", 0.5, 0.0, 0.2183], ["Ga", 0.6667, 0.3333, 0.2183], ["Ga", 0.8333, 0.6667, 0.2183], ["Ga", 0.8333, 0.1667, 0.2183], ["N", 0.1667, 0.6667, 0.2318], ["N", 0.3333, 1.0, 0.2318], ["N", 0.1667, 0.1667, 0.2318], ["N", 0.3333, 0.5, 0.2318], ["N", 0.5, 0.8333, 0.2318], ["N", 0.5, 0.3333, 0.2318], ["N", 0.6667, 0.6667, 0.2318], ["N", 0.8333, 1.0, 0.2318], ["N", 0.6667, 0.1667, 0.2318], ["N", 0.8333, 0.5, 0.2318], ["N", 0.0, 0.8333, 0.2318], ["N", 1.0, 0.3333, 0.2318], ["H", 0.3333, 1.0, 0.2532], ["H", 0.1667, 0.1667, 0.2532], ["H", 0.3333, 0.5, 0.2532], ["H", 0.5, 0.8333, 0.2532], ["H", 0.6667, 0.6667, 0.2532], ["H", 0.6667, 0.1667, 0.2532], ["H", 0.8333, 0.5, 0.2532], ["H", 0.0, 0.8333, 0.2532], ["H", 1.0, 0.3333, 0.2532], ["In", 0.8696, 0.8162, 0.6528], ["O", 0.1781, 0.7854, 0.8451], ["O", 0.253, 0.6611, 0.9004], ["O", 0.9004, 0.624, 0.8527], ["In", 0.6832, 0.9747, 0.6538], ["O", 0.9757, 0.7602, 0.7389], ["O", 0.9123, 0.2512, 0.7281], ["O", 0.8179, 0.1806, 0.9238], ["O", 0.3742, 0.503, 0.9131], ["O", 0.4874, 0.9982, 0.8508], ["In", 0.9125, 0.055, 0.817], ["Er", 0.617, 0.4721, 0.655], ["O", 0.0551, 0.4679, 0.8571], ["O", 0.1081, 0.095, 0.8041], ["In", 0.1888, 0.507, 0.9351], ["O", 0.4687, 0.0118, 0.9084], ["Er", 0.8368, 0.5735, 0.7108], ["O", 0.8631, 0.1709, 0.6291], ["In", 0.8255, 0.3272, 0.6524], ["O", 0.3015, 0.1378, 0.9089], ["O", 0.0226, 0.9844, 0.6273], ["O", 0.8193, 0.0892, 0.8543], ["O", 0.8524, 0.3841, 0.805], ["Er", 0.3108, 0.3028, 0.7179], ["O", 0.7362, 0.6625, 0.6831], ["Er", 0.4333, 0.3467, 0.9321], ["O", 0.6705, 0.3694, 0.6886], ["O", 0.6408, 0.5554, 0.7983], ["O", 0.7001, 0.2832, 0.8618], ["O", 0.646, 0.3363, 0.9597], ["In", 0.0943, 0.4432, 0.7105], ["O", 0.458, 0.7261, 0.7376], ["Er", 0.2649, 0.4914, 0.8701], ["O", 0.4172, 0.2405, 0.7501], ["In", 0.4743, 0.1575, 0.8763], ["In", 0.1191, 0.7422, 0.7665], ["O", 0.8839, 0.9945, 0.6748], ["O", 0.6672, 0.5749, 0.7398], ["O", 0.2891, 0.1103, 0.8511], ["In", 0.7836, 0.8902, 0.8748], ["O", 0.2422, 0.6369, 0.6826], ["O", 0.1271, 0.0857, 0.7163], ["O", 0.9745, 0.9428, 0.8511], ["In", 0.3277, 0.0071, 0.9397], ["O", 0.7655, 0.8714, 0.7389], ["O", 0.4519, 0.4786, 0.6892], ["In", 0.8851, 0.2968, 0.8816], ["O", 0.5236, 0.2366, 0.8013], ["O", 0.6649, 0.6755, 0.8637], ["O", 0.1556, 0.3243, 0.6846], ["In", 0.6911, 0.2256, 0.7141], ["O", 0.9734, 0.7227, 0.7976], ["Er", 0.9179, 0.0589, 0.7175], ["O", 0.344, 0.6659, 0.9603], ["O", 0.1922, 0.6441, 0.7969], ["In", 0.0021, 0.5671, 0.8228], ["O", 0.6702, 0.333, 0.6288], ["In", 0.9069, 0.3385, 0.7669], ["In", 0.7169, 0.4974, 0.8702], ["Er", 0.3281, 0.2399, 0.8144], ["O", 0.758, 0.3803, 0.7463], ["O", 0.3609, 0.4281, 0.8353], ["O", 0.5566, 0.81, 0.6821], ["O", 0.8171, 0.6369, 0.6292], ["In", 0.9987, 0.1689, 0.9332], ["O", 0.9457, 0.9876, 0.9075], ["In", 0.9852, 0.8566, 0.9403], ["O", 0.5213, 0.9857, 0.7942], ["O", 0.3413, 0.1764, 0.9632], ["O", 0.5661, 0.0407, 0.736], ["O", 0.8464, 0.6669, 0.9591], ["In", 0.6338, 0.0088, 0.9348], ["O", 0.4844, 0.5206, 0.6283], ["Er", 0.4114, 0.8478, 0.7062], ["In", 0.3535, 0.016, 0.6449], ["In", 0.8318, 0.4767, 0.9433], ["O", 0.7064, 0.8383, 0.6281], ["O", 0.2571, 0.9344, 0.7936], ["O", 0.9503, 0.4753, 0.6855], ["In", 0.546, 0.6354, 0.8258], ["O", 0.3328, 0.9805, 0.6865], ["O", 0.0778, 0.5399, 0.7478], ["Er", 0.8063, 0.7339, 0.7726], ["O", 0.5229, 0.5239, 0.9617], ["Er", 0.6731, 0.1688, 0.8208], ["O", 0.7561, 0.8585, 0.8018], ["O", 0.0824, 0.3367, 0.9028], ["Er", 0.6264, 0.9028, 0.7695], ["O", 0.3355, 0.1787, 0.6306], ["O", 0.0142, 0.4959, 0.96], ["O", 0.8755, 0.4839, 0.9022], ["In", 0.3587, 0.8269, 0.8192], ["O", 0.9992, 0.4915, 0.6287], ["In", 0.1299, 0.0273, 0.8827], ["O", 0.8189, 0.133, 0.7879], ["O", 0.52, 0.9936, 0.6298], ["Er", 0.069, 0.6661, 0.8832], ["Er", 0.3282, 0.5147, 0.6587], ["O", 0.6644, 0.8594, 0.9604], ["O", 0.0128, 0.7681, 0.6794], ["In", 0.1018, 0.9047, 0.8226], ["In", 0.4361, 0.8414, 0.8818], ["O", 0.2731, 0.8762, 0.7385], ["In", 0.1415, 0.9098, 0.7101], ["O", 0.1853, 0.365, 0.6268], ["O", 0.4915, 0.0045, 0.9634], ["O", 0.9875, 0.0177, 0.9629], ["In", 0.5178, 0.6802, 0.9373], ["O", 0.5474, 0.3648, 0.8931], ["O", 0.606, 0.8467, 0.9048], ["O", 0.1571, 0.3274, 0.9595], ["O", 0.4069, 0.702, 0.8498], ["O", 0.7384, 0.149, 0.6789], ["In", 0.4209, 0.06, 0.7655], ["In", 0.0878, 0.6549, 0.6576], ["In", 0.6009, 0.6865, 0.7114], ["O", 0.2357, 0.41, 0.7431], ["O", 0.1993, 0.8203, 0.6284], ["O", 0.1581, 0.8573, 0.962], ["In", 0.6049, 0.4001, 0.7696], ["Er", 0.0546, 0.1712, 0.6488], ["O", 0.4656, 0.7088, 0.7941], ["In", 0.3009, 0.5872, 0.7666], ["O", 0.0971, 0.8491, 0.9061]]}, "structure_after_r2scan": {"lattice_angstrom": [[9.567, 5.524, 0.0], [-9.567, 5.524, 0.0], [0.0, 0.0, 47.582]], "sites_fractional": [["Ga", 0.9942, 0.4928, 0.5905], ["Ga", 0.1662, 0.8296, 0.5904], ["Ga", 0.0018, 0.9957, 0.5902], ["Ga", 0.1663, 0.3344, 0.5896], ["Ga", 0.3336, 0.6667, 0.582], ["Ga", 0.3338, 0.1703, 0.5918], ["Ga", 0.4964, 0.5028, 0.5902], ["Ga", 0.6729, 0.8311, 0.5909], ["Ga", 0.5033, 0.9987, 0.5907], ["Ga", 0.6641, 0.332, 0.5896], ["Ga", 0.8286, 0.6581, 0.5909], ["Ga", 0.8346, 0.165, 0.5908], ["N", 0.1631, 0.6618, 0.5762], ["N", 0.3345, 0.9995, 0.5776], ["N", 0.1668, 0.1664, 0.5768], ["N", 0.3309, 0.4989, 0.5749], ["N", 0.5042, 0.8326, 0.5765], ["N", 0.4981, 0.3356, 0.5766], ["N", 0.6659, 0.6644, 0.5761], ["N", 0.836, 1.0, 0.5765], ["N", 0.6677, 0.165, 0.5768], ["N", 0.8322, 0.4966, 0.5757], ["N", 0.9985, 0.827, 0.577], ["N", 0.9985, 0.3308, 0.5761], ["Ga", 0.1638, 0.6658, 0.5346], ["Ga", 0.3337, 0.0008, 0.5361], ["Ga", 0.1668, 0.1663, 0.5358], ["Ga", 0.3332, 0.4978, 0.534], ["Ga", 0.5032, 0.8357, 0.5347], ["Ga", 0.4995, 0.3334, 0.5357], ["Ga", 0.6669, 0.6664, 0.5355], ["Ga", 0.8343, 0.0007, 0.5357], ["Ga", 0.6676, 0.167, 0.5357], ["Ga", 0.8329, 0.4999, 0.5353], ["Ga", 0.9991, 0.8322, 0.5358], ["Ga", 0.9994, 0.3327, 0.5355], ["N", 0.0, 0.5, 0.5216], ["N", 0.1667, 0.8333, 0.5216], ["N", 0.0, 0.0, 0.5216], ["N", 0.1667, 0.3333, 0.5216], ["N", 0.3333, 0.6667, 0.5216], ["N", 0.3333, 0.1667, 0.5216], ["N", 0.5, 0.5, 0.5216], ["N", 0.6667, 0.8333, 0.5216], ["N", 0.5, 0.0, 0.5216], ["N", 0.6667, 0.3333, 0.5216], ["N", 0.8333, 0.6667, 0.5216], ["N", 0.8333, 0.1667, 0.5216], ["Ga", 0.0, 0.5, 0.4805], ["Ga", 0.1667, 0.8333, 0.4805], ["Ga", 0.0, 0.0, 0.4805], ["Ga", 0.1667, 0.3333, 0.4805], ["Ga", 0.3333, 0.6667, 0.4805], ["Ga", 0.3333, 0.1667, 0.4805], ["Ga", 0.5, 0.5, 0.4805], ["Ga", 0.6667, 0.8333, 0.4805], ["Ga", 0.5, 0.0, 0.4805], ["Ga", 0.6667, 0.3333, 0.4805], ["Ga", 0.8333, 0.6667, 0.4805], ["Ga", 0.8333, 0.1667, 0.4805], ["N", 0.1667, 0.6667, 0.4671], ["N", 0.3333, 1.0, 0.4671], ["N", 0.1667, 0.1667, 0.4671], ["N", 0.3333, 0.5, 0.4671], ["N", 0.5, 0.8333, 0.4671], ["N", 0.5, 0.3333, 0.4671], ["N", 0.6667, 0.6667, 0.4671], ["N", 0.8333, 1.0, 0.4671], ["N", 0.6667, 0.1667, 0.4671], ["N", 0.8333, 0.5, 0.4671], ["N", 0.0, 0.8333, 0.4671], ["N", 1.0, 0.3333, 0.4671], ["Ga", 0.1667, 0.6667, 0.4259], ["Ga", 0.3333, 1.0, 0.4259], ["Ga", 0.1667, 0.1667, 0.4259], ["Ga", 0.3333, 0.5, 0.4259], ["Ga", 0.5, 0.8333, 0.4259], ["Ga", 0.5, 0.3333, 0.4259], ["Ga", 0.6667, 0.6667, 0.4259], ["Ga", 0.8333, 1.0, 0.4259], ["Ga", 0.6667, 0.1667, 0.4259], ["Ga", 0.8333, 0.5, 0.4259], ["Ga", 0.0, 0.8333, 0.4259], ["Ga", 1.0, 0.3333, 0.4259], ["N", 0.0, 0.5, 0.4125], ["N", 0.1667, 0.8333, 0.4125], ["N", 0.0, 0.0, 0.4125], ["N", 0.1667, 0.3333, 0.4125], ["N", 0.3333, 0.6667, 0.4125], ["N", 0.3333, 0.1667, 0.4125], ["N", 0.5, 0.5, 0.4125], ["N", 0.6667, 0.8333, 0.4125], ["N", 0.5, 0.0, 0.4125], ["N", 0.6667, 0.3333, 0.4125], ["N", 0.8333, 0.6667, 0.4125], ["N", 0.8333, 0.1667, 0.4125], ["Ga", 0.0, 0.5, 0.3713], ["Ga", 0.1667, 0.8333, 0.3713], ["Ga", 0.0, 0.0, 0.3713], ["Ga", 0.1667, 0.3333, 0.3713], ["Ga", 0.3333, 0.6667, 0.3713], ["Ga", 0.3333, 0.1667, 0.3713], ["Ga", 0.5, 0.5, 0.3713], ["Ga", 0.6667, 0.8333, 0.3713], ["Ga", 0.5, 0.0, 0.3713], ["Ga", 0.6667, 0.3333, 0.3713], ["Ga", 0.8333, 0.6667, 0.3713], ["Ga", 0.8333, 0.1667, 0.3713], ["N", 0.1667, 0.6667, 0.3579], ["N", 0.3333, 1.0, 0.3579], ["N", 0.1667, 0.1667, 0.3579], ["N", 0.3333, 0.5, 0.3579], ["N", 0.5, 0.8333, 0.3579], ["N", 0.5, 0.3333, 0.3579], ["N", 0.6667, 0.6667, 0.3579], ["N", 0.8333, 1.0, 0.3579], ["N", 0.6667, 0.1667, 0.3579], ["N", 0.8333, 0.5, 0.3579], ["N", 0.0, 0.8333, 0.3579], ["N", 1.0, 0.3333, 0.3579], ["H", 0.3333, 1.0, 0.3364], ["H", 0.1667, 0.1667, 0.3364], ["H", 0.3333, 0.5, 0.3364], ["H", 0.5, 0.8333, 0.3364], ["H", 0.6667, 0.6667, 0.3364], ["H", 0.6667, 0.1667, 0.3364], ["H", 0.8333, 0.5, 0.3364], ["H", 0.0, 0.8333, 0.3364], ["H", 1.0, 0.3333, 0.3364], ["Ga", 0.0057, 0.5041, 0.9989], ["Ga", 0.1656, 0.8377, 0.9999], ["Ga", 0.0023, 0.0056, 0.0003], ["Ga", 0.1706, 0.3329, 0.9974], ["Ga", 0.3356, 0.6687, 0.9987], ["Ga", 0.338, 0.1711, 0.0004], ["Ga", 0.503, 0.5025, 0.9983], ["Ga", 0.6662, 0.8375, 0.9986], ["Ga", 0.4968, 0.9976, 0.0006], ["Ga", 0.6636, 0.3315, 0.9993], ["Ga", 0.8335, 0.6687, 0.9991], ["Ga", 0.8337, 0.1697, 0.0072], ["N", 0.1694, 0.6709, 0.0126], ["N", 0.3333, 0.002, 0.014], ["N", 0.1691, 0.1697, 0.0133], ["N", 0.3337, 0.4998, 0.0124], ["N", 0.5, 0.8332, 0.0137], ["N", 0.5035, 0.3386, 0.0139], ["N", 0.6685, 0.6714, 0.0124], ["N", 0.8327, 0.0016, 0.0138], ["N", 0.6648, 0.1657, 0.0141], ["N", 0.8359, 0.5015, 0.0123], ["N", 0.9974, 0.8358, 0.0134], ["N", 0.0044, 0.336, 0.0128], ["Ga", 0.1678, 0.6679, 0.0539], ["Ga", 0.3329, 0.0002, 0.0546], ["Ga", 0.1675, 0.1677, 0.0542], ["Ga", 0.3338, 0.5, 0.0536], ["Ga", 0.4997, 0.8327, 0.0543], ["Ga", 0.5004, 0.3347, 0.0544], ["Ga", 0.6667, 0.6669, 0.0537], ["Ga", 0.8328, 0.9979, 0.0552], ["Ga", 0.6644, 0.1665, 0.0554], ["Ga", 0.8337, 0.5005, 0.0537], ["Ga", 0.9995, 0.8331, 0.0543], ["Ga", 0.0032, 0.3359, 0.0548], ["N", 0.0, 0.5, 0.068], ["N", 0.1667, 0.8333, 0.068], ["N", 0.0, 0.0, 0.068], ["N", 0.1667, 0.3333, 0.068], ["N", 0.3333, 0.6667, 0.068], ["N", 0.3333, 0.1667, 0.068], ["N", 0.5, 0.5, 0.068], ["N", 0.6667, 0.8333, 0.068], ["N", 0.5, 0.0, 0.068], ["N", 0.6667, 0.3333, 0.068], ["N", 0.8333, 0.6667, 0.068], ["N", 0.8333, 0.1667, 0.068], ["Ga", 0.0, 0.5, 0.1092], ["Ga", 0.1667, 0.8333, 0.1092], ["Ga", 0.0, 0.0, 0.1092], ["Ga", 0.1667, 0.3333, 0.1092], ["Ga", 0.3333, 0.6667, 0.1092], ["Ga", 0.3333, 0.1667, 0.1092], ["Ga", 0.5, 0.5, 0.1092], ["Ga", 0.6667, 0.8333, 0.1092], ["Ga", 0.5, 0.0, 0.1092], ["Ga", 0.6667, 0.3333, 0.1092], ["Ga", 0.8333, 0.6667, 0.1092], ["Ga", 0.8333, 0.1667, 0.1092], ["N", 0.1667, 0.6667, 0.1226], ["N", 0.3333, 1.0, 0.1226], ["N", 0.1667, 0.1667, 0.1226], ["N", 0.3333, 0.5, 0.1226], ["N", 0.5, 0.8333, 0.1226], ["N", 0.5, 0.3333, 0.1226], ["N", 0.6667, 0.6667, 0.1226], ["N", 0.8333, 1.0, 0.1226], ["N", 0.6667, 0.1667, 0.1226], ["N", 0.8333, 0.5, 0.1226], ["N", 0.0, 0.8333, 0.1226], ["N", 1.0, 0.3333, 0.1226], ["Ga", 0.1667, 0.6667, 0.1638], ["Ga", 0.3333, 1.0, 0.1638], ["Ga", 0.1667, 0.1667, 0.1638], ["Ga", 0.3333, 0.5, 0.1638], ["Ga", 0.5, 0.8333, 0.1638], ["Ga", 0.5, 0.3333, 0.1638], ["Ga", 0.6667, 0.6667, 0.1638], ["Ga", 0.8333, 1.0, 0.1638], ["Ga", 0.6667, 0.1667, 0.1638], ["Ga", 0.8333, 0.5, 0.1638], ["Ga", 0.0, 0.8333, 0.1638], ["Ga", 1.0, 0.3333, 0.1638], ["N", 0.0, 0.5, 0.1772], ["N", 0.1667, 0.8333, 0.1772], ["N", 0.0, 0.0, 0.1772], ["N", 0.1667, 0.3333, 0.1772], ["N", 0.3333, 0.6667, 0.1772], ["N", 0.3333, 0.1667, 0.1772], ["N", 0.5, 0.5, 0.1772], ["N", 0.6667, 0.8333, 0.1772], ["N", 0.5, 0.0, 0.1772], ["N", 0.6667, 0.3333, 0.1772], ["N", 0.8333, 0.6667, 0.1772], ["N", 0.8333, 0.1667, 0.1772], ["Ga", 0.0, 0.5, 0.2183], ["Ga", 0.1667, 0.8333, 0.2183], ["Ga", 0.0, 0.0, 0.2183], ["Ga", 0.1667, 0.3333, 0.2183], ["Ga", 0.3333, 0.6667, 0.2183], ["Ga", 0.3333, 0.1667, 0.2183], ["Ga", 0.5, 0.5, 0.2183], ["Ga", 0.6667, 0.8333, 0.2183], ["Ga", 0.5, 0.0, 0.2183], ["Ga", 0.6667, 0.3333, 0.2183], ["Ga", 0.8333, 0.6667, 0.2183], ["Ga", 0.8333, 0.1667, 0.2183], ["N", 0.1667, 0.6667, 0.2318], ["N", 0.3333, 1.0, 0.2318], ["N", 0.1667, 0.1667, 0.2318], ["N", 0.3333, 0.5, 0.2318], ["N", 0.5, 0.8333, 0.2318], ["N", 0.5, 0.3333, 0.2318], ["N", 0.6667, 0.6667, 0.2318], ["N", 0.8333, 1.0, 0.2318], ["N", 0.6667, 0.1667, 0.2318], ["N", 0.8333, 0.5, 0.2318], ["N", 0.0, 0.8333, 0.2318], ["N", 1.0, 0.3333, 0.2318], ["H", 0.3333, 1.0, 0.2532], ["H", 0.1667, 0.1667, 0.2532], ["H", 0.3333, 0.5, 0.2532], ["H", 0.5, 0.8333, 0.2532], ["H", 0.6667, 0.6667, 0.2532], ["H", 0.6667, 0.1667, 0.2532], ["H", 0.8333, 0.5, 0.2532], ["H", 0.0, 0.8333, 0.2532], ["H", 1.0, 0.3333, 0.2532], ["In", 0.8563, 0.8142, 0.6534], ["O", 0.1744, 0.786, 0.8468], ["O", 0.2307, 0.6521, 0.8996], ["O", 0.8807, 0.5986, 0.8512], ["In", 0.6597, 0.9625, 0.6558], ["O", 0.9532, 0.7256, 0.7386], ["O", 0.9277, 0.2304, 0.7281], ["O", 0.8183, 0.1668, 0.9215], ["O", 0.3646, 0.5072, 0.9114], ["O", 0.4814, 0.9869, 0.8506], ["In", 0.89, 0.0134, 0.8138], ["Er", 0.6037, 0.4721, 0.6531], ["O", 0.038, 0.4563, 0.8575], ["O", 0.0919, 0.0655, 0.803], ["In", 0.1814, 0.506, 0.9348], ["O", 0.4451, 0.0119, 0.9073], ["Er", 0.8121, 0.555, 0.7091], ["O", 0.8446, 0.168, 0.6305], ["In", 0.7936, 0.3149, 0.6539], ["O", 0.2142, 0.1356, 0.9151], ["O", 0.0115, 0.9907, 0.6288], ["O", 0.7867, 0.0471, 0.8488], ["O", 0.8278, 0.3379, 0.8036], ["Er", 0.294, 0.282, 0.7173], ["O", 0.7203, 0.6528, 0.6826], ["Er", 0.392, 0.3376, 0.9292], ["O", 0.6499, 0.3629, 0.6855], ["O", 0.6113, 0.5242, 0.796], ["O", 0.6939, 0.271, 0.8607], ["O", 0.6681, 0.3135, 0.9616], ["In", 0.0651, 0.4247, 0.7075], ["O", 0.4328, 0.6963, 0.7375], ["Er", 0.2505, 0.4877, 0.8695], ["O", 0.4321, 0.2028, 0.7353], ["In", 0.473, 0.1495, 0.8728], ["In", 0.0963, 0.7028, 0.7656], ["O", 0.8612, 0.9889, 0.6768], ["O", 0.6472, 0.5487, 0.7382], ["O", 0.2835, 0.1135, 0.8529], ["In", 0.7616, 0.8702, 0.8736], ["O", 0.2213, 0.6191, 0.6816], ["O", 0.1101, 0.0648, 0.7169], ["O", 0.956, 0.9163, 0.8496], ["In", 0.3206, 0.0106, 0.9402], ["O", 0.7426, 0.8407, 0.7398], ["O", 0.434, 0.4608, 0.6887], ["In", 0.8759, 0.3025, 0.8848], ["O", 0.4592, 0.2066, 0.7939], ["O", 0.6486, 0.6543, 0.8632], ["O", 0.148, 0.3157, 0.6856], ["In", 0.6007, 0.1918, 0.7122], ["O", 0.9479, 0.689, 0.7965], ["Er", 0.9013, 0.0302, 0.7201], ["O", 0.3402, 0.6614, 0.9601], ["O", 0.1633, 0.6078, 0.7985], ["In", 0.9677, 0.5256, 0.8213], ["O", 0.6554, 0.3343, 0.6277], ["In", 0.8703, 0.2938, 0.7638], ["In", 0.6973, 0.4832, 0.8709], ["Er", 0.2987, 0.2294, 0.8148], ["O", 0.7348, 0.3507, 0.7434], ["O", 0.3385, 0.4188, 0.8353], ["O", 0.5308, 0.7861, 0.6816], ["O", 0.8055, 0.6359, 0.6291], ["In", 0.0148, 0.1599, 0.9296], ["O", 0.9174, 0.9607, 0.9059], ["In", 0.9779, 0.8527, 0.9391], ["O", 0.5105, 0.971, 0.7951], ["O", 0.3596, 0.1874, 0.9626], ["O", 0.5414, 0.0042, 0.7359], ["O", 0.8417, 0.6652, 0.9594], ["In", 0.63, 0.0066, 0.9342], ["O", 0.4692, 0.5184, 0.6279], ["Er", 0.387, 0.8179, 0.7067], ["In", 0.3444, 0.0074, 0.6458], ["In", 0.8284, 0.4786, 0.9442], ["O", 0.6978, 0.839, 0.6287], ["O", 0.2341, 0.8925, 0.7921], ["O", 0.9287, 0.466, 0.6851], ["In", 0.5308, 0.6178, 0.8244], ["O", 0.3236, 0.9638, 0.6873], ["O", 0.0806, 0.5079, 0.7477], ["Er", 0.7805, 0.6989, 0.7716], ["O", 0.5137, 0.5104, 0.9597], ["Er", 0.6725, 0.1275, 0.8227], ["O", 0.7262, 0.8179, 0.8008], ["O", 0.0762, 0.3365, 0.9026], ["Er", 0.6001, 0.8748, 0.7684], ["O", 0.3376, 0.1739, 0.6303], ["O", 0.0146, 0.4995, 0.9599], ["O", 0.8578, 0.4809, 0.9023], ["In", 0.3395, 0.8013, 0.8183], ["O", 0.9799, 0.4808, 0.6288], ["In", 0.1103, 0.0103, 0.8809], ["O", 0.7958, 0.0909, 0.7849], ["O", 0.5069, 0.9829, 0.6293], ["Er", 0.0526, 0.6589, 0.8813], ["Er", 0.3135, 0.5008, 0.6591], ["O", 0.6598, 0.8552, 0.9601], ["O", 0.9963, 0.759, 0.6791], ["In", 0.0805, 0.8729, 0.8207], ["In", 0.4122, 0.8316, 0.8822], ["O", 0.2486, 0.8437, 0.7379], ["In", 0.1262, 0.8895, 0.7107], ["O", 0.1707, 0.3511, 0.6278], ["O", 0.483, 0.993, 0.9624], ["O", 0.9837, 0.0145, 0.9622], ["In", 0.5129, 0.6762, 0.9372], ["O", 0.5226, 0.3412, 0.8937], ["O", 0.5867, 0.8409, 0.9044], ["O", 0.1655, 0.3272, 0.9582], ["O", 0.3938, 0.6921, 0.8504], ["O", 0.6909, 0.1345, 0.6797], ["In", 0.3983, 0.0298, 0.7653], ["In", 0.07, 0.6458, 0.6567], ["In", 0.5774, 0.6635, 0.7111], ["O", 0.2769, 0.3731, 0.754], ["O", 0.188, 0.8145, 0.6286], ["O", 0.1523, 0.8613, 0.962], ["In", 0.57, 0.3707, 0.7652], ["Er", 0.0247, 0.1668, 0.6505], ["O", 0.4418, 0.6922, 0.7942], ["In", 0.2814, 0.55, 0.7677], ["O", 0.0881, 0.8395, 0.905]]}, "definitions": "The barrier for holes is the channel's valence edge less the insulator's, and that for electrons is the insulator's conduction edge less the channel's. By our own rule, the glass's valence edge passes over one filled level for every 20 anions, which in oxides usually puts it 0.2 to 0.7 eV under the highest, and with nitrogen can put it further. Its conduction edge passes over up to as many empty levels that are spread over fewer than ten atoms.", "run_times": ["r²SCAN and HSE06 on the channel's crystal in our DFT code (4 atoms): 11 s on 16 vCPUs (Intel Xeon).", "melt, quench and vibrations of the glass with PET-MAD, 6 runs (110 atoms): 1,863 to 2,086 s each on 4 vCPUs (AMD EPYC).", "r²SCAN relaxation of the glass in our DFT code, 6 runs (110 atoms): 272 to 1,212 s each on 16 vCPUs (Intel Xeon).", "levels of the glass in our DFT code, once with HSE06 and twice with dielectric-dependent PBE0, 6 runs (110 atoms): 610 to 817 s each on 16 vCPUs (Intel Xeon).", "melt and quench of the insulator on the channel with PET-MAD, 10 runs (292 atoms): 490 to 2,083 s each on 16 vCPUs (AMD EPYC, Intel Xeon).", "r²SCAN relaxation of the stack in our DFT code, 10 runs (382 atoms): 544 to 1,823 s each on 16 vCPUs (Intel Xeon)."]}